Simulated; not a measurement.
{"material": "amorphous Hf₂Si₂O₅N₂", "defect": "Hf in place of Si", "method": "These results are calculated by density functional theory, in the hybrid HSE06 unless a key names another functional. The film is modelled by 6 periodic cells, with no surface, which were chosen from 12 for a low energy, a wide gap and few dangling bonds. First the learned potential PET-MAD-S 1.6 quenched them from the melt at about 70 K/ps, with springs to keep hot anions from pairing. r²SCAN then aged each by keeping whichever of over 100 local disturbances lowered it, and r²SCAN+rVV10 relaxed it to zero stress. Plain r²SCAN then relaxed its atoms once more. Each site is a random Si atom of a cell. The film only relaxes about the defect, and isn't melted or annealed with it, so an impurity that was there during growth may be bonded otherwise. Our plane-wave PAW DFT code relaxed each charge at fixed volume and spin, first in r²SCAN (500 eV) from distorted starts and from the neighbouring charges' structures, and then in HSE06 (450 eV) from the best of those, at Γ. Spin–orbit coupling and zero-point motion are left out. Charged cells have Kumagai and Oba's correction, and vertical levels that of Gake et al., both in our own code, with the film's dielectric constants from perturbation theory in r²SCAN, at Γ in one to three of its cells.", "known_error": "In our tests, mostly on vacancies, H and main-group guests in oxides and nitrides, a site's thermodynamic level in HSE06 moved by 0.05 eV in VASP at the same structures (root mean square), by 0.2 in a cell four times as large, and by 0.2 with 60% more starts, which moved a mean of six sites by 0.1. Most hardly moved, and a few by 1 eV or more. Those starts moved HSE06's vertical levels by 0.4 eV, and formation energies in both HSE06 and r²SCAN by 0.2, apart from two sites in Si₃N₄. Where we compared them, HSE06's gaps of such cells lay from about 1.5 eV under measured ones (SiO₂ and AlN) to about 1 over (Nb₂O₅), so whether a level near an edge is in a real film's gap isn't settled.", "check_against_measurements": "We found no measured level of an identified defect in an amorphous nitride. In HSE06, eleven vertical levels in amorphous oxides were 0.9 eV from measured absorption, photoemission and detrapping energies (root mean square), which misses our bar of 0.6, though an absorption also has the attraction that these leave out. The error in a change was 1.2 eV, against 2.1 for predicting none. HSE06's thermodynamic levels in two silicate glasses failed against redox potentials in melts: under 80% of pairs were in order, and changes were worse than predicting none. A melt compensates each charge and these cells don't, and the errors follow the defect's charge, by about 1 eV for each unit.", "definitions": "A level is the Fermi level at which two relaxed charges are equal in energy, whatever barrier lies between them. A vertical level keeps the atoms of its first charge, and has no attraction between electron and hole. Each method's edges are its own highest filled and lowest empty levels of the same cell with nothing added. They can be tail states, and they and the film's own traps can lie on the miscoordinated atoms that a fast quench leaves. U is the level at which a charge gains an electron less that at which it loses one. It is given only at sites where every carrier is on or beside the defect, and the spin on the Hf changes in both steps with no bond between anions made or broken, so its mean needn't be the difference of the mean levels. A carrier counts as spread if under about half of it lies in a sphere of 15 atoms' volume. So small a cell can't hold a shallow, hydrogen-like state. A state with no unpaired electron is spin-restricted. Each method has its own state of each charge, which is the lowest that it found, except that one with a spread carrier has to be 0.7 eV lower to count, and one with a carrier trapped elsewhere 0.5 eV. Charges that weren't tried can be lower, as the film itself can trap further carriers. A bond is any contact within 0.45 Å of the covalent radii's sum that no third atom bridges at over 80°. Formation energies have the Fermi level at the method's own valence edge, and exchange atoms with hcp Hf and Si. They leave out what the glass itself gained, where undoing the defect shows a gain. If the Hf held all the change, its formal valence would be the charge plus 4. An atom's spin or share is that in its Voronoi cell.", "charges_tried": ["+1", "0", "−1"], "site": "2 of 6", "place_angstrom": [8.88, 4.2, 9.13], "bonds_of_the_Si_that_was_there_in_r2scan": "O at 1.61, N at 1.72, N at 1.73, N at 1.75 Å", "the_host_cells_atoms_by_number_of_bonds_in_r2scan": {"Hf": {"5": 5, "6": 8, "7": 7}, "N": {"3": 13, "4": 7}, "O": {"2": 19, "3": 27, "4": 4}, "Si": {"4": 20}}, "structure_before_relaxing_made_from_the_r2scan_host": {"lattice_angstrom": [[11.455, 0.449, -0.121], [0.453, 11.034, -0.232], [-0.119, -0.224, 11.105]], "positions_angstrom": {"Hf1": [3.42, 9.98, 8.93], "Hf2": [8.61, 2.33, 2.65], "Hf3": [7.91, 3.06, 6.14], "Hf4": [0.25, 1.92, 4.17], "Hf5": [-0.2, 7.0, 1.95], "Hf6": [10.84, 3.93, 0.81], "Hf7": [9.55, 0.52, 7.88], "Hf8": [0.76, 9.98, 2.59], "Hf9": [3.11, 8.39, 0.63], "Hf10": [9.37, 10.28, 3.95], "Hf11": [5.69, 11.09, 10.83], "Hf12": [2.98, 0.39, 5.94], "Hf13": [1.41, 6.32, 4.52], "Hf14": [5.5, 1.24, 3.21], "Hf15": [6.29, 0.53, 7.94], "Hf16": [3.27, 5.1, 10.76], "Hf17": [2.29, 0.94, 0.86], "Hf18": [9.76, 4.88, 4.41], "Hf19": [0.36, 7.86, 10.0], "Hf20": [6.05, 4.34, 3.21], "N21": [8.46, 10.96, 8.68], "N22": [3.08, 7.4, 5.21], "N23": [2.16, 9.98, 4.39], "N24": [2.19, 0.65, 9.81], "N25": [6.29, 5.25, 1.44], "N26": [8.78, 5.88, 8.66], "N27": [7.44, 10.06, -0.13], "N28": [10.71, 1.06, 9.57], "N29": [4.09, 0.1, 4.29], "N30": [2.78, 10.25, 1.85], "N31": [2.93, 9.82, 6.92], "N32": [2.13, 4.4, 4.07], "N33": [8.01, 3.86, 4.06], "N34": [10.63, 3.36, 5.56], "N35": [4.58, 7.02, 0.16], "N36": [9.26, 3.08, 7.87], "N37": [-0.98, 0.41, 3.71], "N38": [7.49, 3.8, 10.07], "N39": [7.73, 6.61, -0.03], "N40": [6.3, 3.1, 7.65], "O41": [0.54, 2.04, 8.01], "O42": [11.2, 4.92, 7.79], "O43": [0.82, 2.33, 11.0], "O44": [6.53, 8.11, 1.75], "O45": [3.91, 3.89, 6.26], "O46": [6.66, 2.59, 2.12], "O47": [4.42, 1.39, 6.95], "O48": [11.1, 9.52, 8.19], "O49": [9.49, 1.88, 0.83], "O50": [5.96, 2.63, 5.14], "O51": [1.79, 2.24, 2.57], "O52": [4.78, 4.09, 9.86], "O53": [4.21, 9.72, 10.9], "O54": [8.69, 5.34, 6.08], "O55": [2.98, 4.32, 1.33], "O56": [10.85, 6.48, 3.82], "O57": [11.58, 5.56, 1.39], "O58": [7.63, 0.85, 3.7], "O59": [8.05, 1.13, 6.52], "O60": [10.55, 3.53, 2.95], "O61": [0.82, 8.05, 5.99], "O62": [8.17, 8.98, 4.8], "O63": [8.71, 8.35, 9.28], "O64": [10.08, 4.25, 10.18], "O65": [1.64, 4.99, 6.46], "O66": [6.53, 10.06, 6.5], "O67": [4.14, 8.42, 3.0], "O68": [2.09, 8.86, 9.95], "O69": [10.26, 7.17, 10.86], "O70": [8.84, 4.33, 1.4], "O71": [5.84, 1.65, 9.82], "O72": [10.96, 9.1, 3.27], "O73": [1.96, 2.2, 5.59], "O74": [1.64, 7.04, 2.75], "O75": [5.02, 5.92, 3.86], "O76": [0.81, 6.73, 8.41], "O77": [0.7, 11.24, 0.86], "O78": [10.0, 7.54, 6.67], "O79": [10.16, 10.33, -0.39], "O80": [4.31, 3.11, 3.25], "O81": [2.22, 4.58, 9.08], "O82": [7.4, 7.52, 6.89], "O83": [6.23, 10.66, 1.88], "O84": [4.2, 1.37, 1.28], "O85": [5.68, 8.14, 5.05], "O86": [5.38, 10.52, 8.83], "O87": [10.32, 10.22, 5.98], "O88": [8.74, 9.53, 2.18], "O89": [1.95, 6.81, -0.15], "O90": [0.68, 8.61, 1.0], "Si91": [4.51, 7.39, 4.28], "Si92": [2.3, 8.82, 5.71], "Si93": [6.16, 6.86, 0.78], "Si94": [6.97, 8.68, 5.82], "Si95": [10.39, 0.79, 0.0], "Si96": [8.6, 9.83, 9.92], "Si97": [8.82, 6.91, 10.03], "Si98": [7.32, 9.5, 1.47], "Si99": [0.72, 1.46, 9.56], "Si100": [10.81, 3.46, 7.26], "Si101": [5.08, 2.83, 6.51], "Si102": [8.71, 6.62, 7.13], "Si103": [3.57, 9.97, 3.29], "Si104": [2.44, 3.81, 5.62], "Si105": [7.65, 4.93, 0.45], "Si106": [1.17, 5.21, 8.08], "Si107": [10.91, 8.87, 6.72], "Si108": [6.04, 3.24, 9.4], "Si109": [2.82, 3.57, 2.73], "Hf110": [8.88, 4.2, 9.13]}}, "gap_in_hse06_ev": 4.17, "gap_in_r2scan_ev": 3.25, "levels": [{"charges": "+1/0", "above_valence_edge_in_hse06_ev": 0.55, "below_conduction_edge_in_hse06_ev": 3.62, "above_valence_edge_in_r2scan_ev": 0.03, "notes_on_hse06": ["Here a carrier lies mainly on the film's atoms beyond the defect's first neighbours at charge +1, in a trap that the film has anyway or that the defect made."]}, {"charges": "0/−1", "above_valence_edge_in_hse06_ev": 3.58, "below_conduction_edge_in_hse06_ev": 0.6, "above_valence_edge_in_r2scan_ev": 2.92, "notes_on_hse06": ["Here a carrier lies mainly on the film's atoms beyond the defect's first neighbours at charge −1, in a trap that the film has anyway or that the defect made."]}], "states_in_hse06": [{"charge": "+1", "unpaired_electrons": 1, "carriers": "some trapped elsewhere in the film", "lowest_of_the_charges_tried_at_fermi_levels": "below 0.55 eV", "formation_energy_in_r2scan_ev": -0.77, "correction_included_in_hse06_ev": 0.38, "bonds_of_the_added_Hf": "O at 1.88, N at 2.04, N at 2.06, N at 2.17, O at 2.48, O at 2.58, N at 2.88 Å", "atoms_with_most_spin": [{"atom": "N35", "spin": 0.77, "from_the_added_atom_angstrom": 5.6, "bonds": "Si at 1.74, Hf at 2.22, Hf at 2.26 Å"}, {"atom": "N25", "spin": 0.12, "from_the_added_atom_angstrom": 4.8, "bonds": "Si at 1.74, Si at 1.75, Hf at 2.02 Å"}], "other_minima": [{"uncorrected_energy_over_this_in_hse06_ev": 0.26, "unpaired_electrons": 1}], "unpaired_electrons_tried_in_either_method": [1], "starts": {"HSE06": 3, "r²SCAN": 11}, "largest_force_ev_per_angstrom": 0.036, "relaxed_positions_of_atoms_that_moved_over_0.15_angstrom": {"Hf2": [8.8, 2.5, 2.64], "Hf3": [8.01, 2.57, 5.84], "Hf4": [0.4, 2.05, 4.03], "Hf5": [-0.5, 7.19, 2.05], "Hf6": [10.83, 4.08, 0.74], "Hf7": [9.45, 0.43, 7.99], "Hf11": [5.61, 11.06, 10.69], "Hf18": [9.8, 4.94, 4.56], "N21": [8.31, 11.12, 8.92], "N24": [2.3, 0.64, 9.92], "N26": [8.77, 6.27, 8.67], "N27": [7.42, 10.5, 0.33], "N34": [10.86, 3.41, 5.45], "N36": [9.44, 2.55, 7.51], "N37": [-0.74, 0.51, 3.55], "N38": [7.3, 3.81, 10.09], "O41": [0.77, 1.96, 7.97], "O42": [11.05, 4.66, 7.81], "O44": [6.51, 8.3, 1.75], "O46": [6.78, 2.49, 2.31], "O48": [10.98, 9.38, 8.24], "O49": [9.7, 2.04, 0.81], "O51": [1.91, 2.31, 2.5], "O52": [4.65, 4.14, 9.64], "O53": [4.29, 9.45, 10.87], "O54": [8.78, 5.26, 6.34], "O57": [11.37, 5.81, 1.32], "O58": [8.38, 1.32, 4.28], "O59": [7.79, 0.74, 6.65], "O60": [10.6, 3.69, 2.92], "O63": [8.25, 8.61, 9.65], "O65": [1.6, 4.84, 6.55], "O66": [6.28, 9.98, 6.5], "O69": [10.15, 7.38, 10.84], "O71": [5.59, 1.67, 9.75], "O72": [11.02, 9.21, 3.48], "O74": [1.5, 7.12, 2.79], "O76": [0.65, 6.55, 8.44], "O78": [9.94, 7.6, 6.51], "O79": [10.1, 10.5, -0.24], "O81": [2.0, 4.42, 9.19], "O82": [7.31, 7.51, 6.75], "O83": [7.17, 10.68, 2.9], "O84": [4.34, 1.05, 1.43], "O85": [5.72, 8.14, 4.82], "O86": [5.32, 10.37, 8.82], "O88": [9.03, 9.1, 2.15], "Si93": [6.27, 6.93, 0.9], "Si96": [8.47, 10.09, 10.22], "Si97": [8.7, 7.14, 10.09], "Si98": [7.53, 9.56, 1.76], "Si100": [10.97, 3.18, 7.12], "Si106": [1.01, 5.03, 8.12], "Hf110": [8.78, 4.23, 8.71]}}, {"charge": "0", "unpaired_electrons": 0, "lowest_of_the_charges_tried_at_fermi_levels": "above 0.55 eV and below 3.58 eV", "formation_energy_in_r2scan_ev": -0.73, "bonds_of_the_added_Hf": "O at 1.88, N at 2.04, N at 2.05, N at 2.17, O at 2.49, O at 2.60, N at 2.90 Å", "unpaired_electrons_tried_in_either_method": [0], "starts": {"HSE06": 1, "r²SCAN": 10}, "largest_force_ev_per_angstrom": 0.023, "relaxed_positions_of_atoms_that_moved_over_0.15_angstrom": {"Hf2": [8.82, 2.49, 2.63], "Hf3": [8.01, 2.57, 5.83], "Hf4": [0.42, 2.04, 3.99], "Hf5": [-0.54, 7.21, 2.03], "Hf6": [10.86, 4.1, 0.73], "Hf7": [9.45, 0.43, 7.98], "Hf18": [9.82, 4.92, 4.54], "N21": [8.31, 11.14, 8.92], "N26": [8.78, 6.26, 8.66], "N27": [7.42, 10.46, 0.33], "N34": [10.88, 3.4, 5.42], "N36": [9.45, 2.55, 7.48], "N37": [-0.74, 0.52, 3.51], "O41": [0.77, 1.95, 7.95], "O42": [11.09, 4.66, 7.8], "O44": [6.46, 8.25, 1.73], "O46": [6.81, 2.46, 2.3], "O48": [10.98, 9.41, 8.23], "O49": [9.73, 2.05, 0.8], "O50": [5.96, 2.46, 5.07], "O51": [1.95, 2.27, 2.47], "O52": [4.69, 4.18, 9.63], "O54": [8.81, 5.27, 6.32], "O57": [11.35, 5.83, 1.34], "O58": [8.38, 1.31, 4.27], "O59": [7.79, 0.75, 6.65], "O60": [10.62, 3.7, 2.9], "O63": [8.27, 8.62, 9.61], "O65": [1.62, 4.84, 6.52], "O66": [6.3, 9.97, 6.52], "O69": [10.13, 7.37, 10.83], "O71": [5.59, 1.7, 9.72], "O72": [11.0, 9.22, 3.47], "O73": [2.09, 2.17, 5.49], "O74": [1.48, 7.17, 2.78], "O76": [0.64, 6.55, 8.42], "O77": [0.84, 11.19, 0.76], "O78": [9.94, 7.61, 6.51], "O79": [10.09, 10.53, -0.24], "O81": [2.06, 4.48, 9.16], "O82": [7.32, 7.49, 6.75], "O83": [7.18, 10.63, 2.89], "O84": [4.39, 1.1, 1.45], "O85": [5.7, 8.13, 4.86], "O86": [5.37, 10.37, 8.85], "O88": [9.01, 9.02, 2.14], "Si96": [8.48, 10.09, 10.21], "Si97": [8.67, 7.13, 10.08], "Si98": [7.5, 9.5, 1.75], "Si100": [10.98, 3.19, 7.09], "Si106": [1.04, 5.04, 8.1], "Hf110": [8.81, 4.23, 8.7]}}, {"charge": "−1", "unpaired_electrons": 1, "carriers": "some trapped elsewhere in the film", "lowest_of_the_charges_tried_at_fermi_levels": "above 3.58 eV", "formation_energy_in_r2scan_ev": 2.19, "correction_included_in_hse06_ev": -0.09, "bonds_of_the_added_Hf": "O at 1.87, N at 2.04, N at 2.05, N at 2.17, O at 2.48, O at 2.59 Å", "atoms_with_most_spin": [{"atom": "Hf12", "spin": 0.31, "from_the_added_atom_angstrom": 7.1, "bonds": "N at 2.04, O at 2.10, N at 2.13, O at 2.16, N at 2.28 Å"}, {"atom": "Hf4", "spin": 0.27, "from_the_added_atom_angstrom": 6.0, "bonds": "N at 2.04, N at 2.05, O at 2.07, O at 2.18, O at 2.23 Å"}], "unpaired_electrons_tried_in_either_method": [1], "starts": {"HSE06": 2, "r²SCAN": 11}, "largest_force_ev_per_angstrom": 0.022, "relaxed_positions_of_atoms_that_moved_over_0.15_angstrom": {"Hf2": [8.84, 2.44, 2.66], "Hf3": [7.97, 2.57, 5.85], "Hf4": [0.46, 1.99, 4.07], "Hf5": [-0.54, 7.22, 2.04], "Hf6": [10.84, 4.09, 0.77], "Hf7": [9.43, 0.42, 7.99], "Hf12": [2.77, 0.37, 5.82], "N21": [8.28, 11.15, 8.93], "N23": [2.23, 9.74, 4.4], "N26": [8.78, 6.26, 8.65], "N27": [7.41, 10.45, 0.32], "N34": [10.89, 3.39, 5.44], "N36": [9.45, 2.55, 7.49], "N37": [-0.82, 0.5, 3.51], "O41": [0.77, 1.93, 7.97], "O42": [11.11, 4.65, 7.81], "O45": [4.03, 3.96, 6.21], "O46": [6.8, 2.44, 2.31], "O48": [10.97, 9.41, 8.24], "O49": [9.7, 2.03, 0.8], "O50": [5.92, 2.45, 5.07], "O51": [1.91, 2.33, 2.48], "O52": [4.7, 4.18, 9.63], "O54": [8.85, 5.23, 6.33], "O57": [11.33, 5.83, 1.35], "O58": [8.32, 1.29, 4.3], "O59": [7.79, 0.74, 6.66], "O63": [8.26, 8.61, 9.6], "O66": [6.38, 9.9, 6.59], "O67": [4.09, 8.27, 2.95], "O69": [10.11, 7.37, 10.84], "O71": [5.57, 1.7, 9.73], "O72": [11.01, 9.19, 3.49], "O73": [2.1, 2.34, 5.53], "O74": [1.47, 7.16, 2.76], "O76": [0.59, 6.56, 8.46], "O77": [0.82, 11.2, 0.79], "O78": [9.94, 7.61, 6.51], "O79": [10.08, 10.51, -0.26], "O81": [2.08, 4.51, 9.14], "O82": [7.32, 7.41, 6.67], "O83": [7.09, 10.62, 2.88], "O84": [4.36, 1.1, 1.45], "O85": [5.69, 8.17, 4.85], "O88": [9.01, 9.07, 2.15], "Si96": [8.46, 10.09, 10.21], "Si97": [8.67, 7.13, 10.07], "Si98": [7.49, 9.5, 1.75], "Si100": [10.99, 3.17, 7.1], "Si106": [1.04, 5.07, 8.11], "Hf110": [8.84, 4.22, 8.72]}}]}